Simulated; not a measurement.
{"formula": "BiAlO3", "space_group": "R3m", "property": "surface energy and band edges", "of": {"face": "(1 1 -2 3)", "terminations": ["half a plane of O, with Al at 0.72 Å beneath it as cut", "half a plane of O, with Bi at 0.44 Å beneath it as cut"]}, "method": {"name": "r²SCAN on a slab", "program": "dft"}, "notes": ["The cut leaves half of one plane on each side, and a face that ends in a whole plane can have very different values.", "The cut breaks 9.2 Al–O (1.86 to 1.98 Å) and 4.6 Bi–O (2.24 Å) bonds per nm², besides 12.3 Bi–O (2.75 Å) contacts, for the two new faces together.", "The slab's two sides differ, so its energy and stress are their means, and any pair of numbers is in the order of the terminations.", "The slab is bare and stoichiometric. A learned potential (PET-OMat) chose its cut.", "The values leave out spin–orbit coupling.", "The remaining notes are on the crystal's structure and ground state.", "A measured crystal that otherwise matches it is reported with a distortion to a lower symmetry, which the calculated one lacks.", "The measured crystal that matches it was made under high pressure, and may be only metastable at normal pressure.", "With spin–orbit coupling a gap in r²SCAN is usually too narrow, so it needn't be nearer the real one than the gap without."], "caution": "Some of these results are doubtful; see the notes after them.", "structure": {"cell": {"a": 5.375, "c": 6.728}, "sites": [["Bi", "3a", 0, 0, 0], ["Al", "3a", 0, 0, 0.4416], ["O", "9b", 0.161, 0.839, 0.2483]], "relaxed_in": "r²SCAN", "starting_structure": "a calculated one from the Open Quantum Materials Database", "slab": {"atoms": 90, "thickness_A": 15.5, "surface_cell": {"a": 7.66, "b": 8.51, "gamma": 90.4}}}, "values": {"mean_surface_energy_J_per_m2": null, "ionisation_energy_eV": null, "electron_affinity_eV": null}, "ground_state": {"method": "r²SCAN", "program": "dft", "energy_above_hull_meV_per_atom": 57, "magnetic_order": "none"}, "notes_on_the_results": {"notes": ["As cut, the slab has an electric field inside, from a polar cut or from charge that passes between its sides, and it wasn't relaxed. Another termination of this face needn't have one. Such a field tilts a slab's levels, and makes its energy depend on its thickness. So its figures are unreliable, and none is given as a value.", "The remaining notes are on the crystal's structure and ground state.", "The crystal's relaxation began in space group Cm with 5 atoms in the primitive cell, and ended within 0.03 Å of the higher symmetry of space group R3m.", "Another structure of this formula, one built by analogy with a form of BiGaO₃, in space group Pcca, lies 10 meV per atom below the crystal.", "Without spin–orbit coupling, a wide gap in r²SCAN of an oxide of Bi is typically within about 10% of the measured edge of absorption."], "on_the_method": {"known_error": "None applies, since it gives no value."}}, "run_times": {"this_property": ["The learned potential PET-OMat, first guess at the structure, which DFT may not use (5 atoms): 9 s on 4 vCPUs (AMD EPYC).", "The learned potential PET-OMat, screening and relaxations of candidate slabs, 5 runs (at most 128 atoms): from 78 s (1 face) to 7.6 min (12 faces) on 16 vCPUs (AMD EPYC), summing to 14 min.", "r²SCAN single point, 12 runs: from 18 s (30 atoms, 36 k-points, cell with vacuum) to 4.7 min (90 atoms, 66 k-points, cell with vacuum) on 16 vCPUs (AMD EPYC), summing to 19 min.", "r²SCAN single point, 8 runs: from 4 s (5 atoms, 216 k-points) to 22 s (30 atoms, 12 k-points, cell with vacuum) on 4 vCPUs (AMD EPYC), summing to 1.8 min.", "r²SCAN relaxation in a fixed cell, 2 runs (15 k-points, cell with vacuum, 8 steps): 17 s (30 atoms) and 23 s (40 atoms) on 16 vCPUs (AMD EPYC).", "r²SCAN single point with band energies (40 atoms, 24 k-points, bands at 46 k-points, cell with vacuum): 38 s on 16 vCPUs (AMD EPYC).", "r²SCAN single point with band energies, 2 runs (5 atoms, bands at 1 k-point): 4 s (108 k-points) and 5 s (147 k-points) on 4 vCPUs (AMD EPYC).", "HSE06 single point with band energies (5 atoms, 108 k-points, bands at 4 k-points): 7 s on 16 vCPUs (AMD EPYC).", "HSE06 single point (30 atoms, 12 k-points, cell with vacuum): 31 s on 16 vCPUs (AMD EPYC).", "Together these used 9.5 vCPU-hours.", "These runs were for 6 cuts of its faces together."]}}